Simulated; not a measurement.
{"material": "amorphous Al₁O₁.₂₉N₀.₁₄ on monolayer MoSe₂", "family": "amorphous insulators on monolayer channels", "design": {"channel": "MoSe2", "host": "Al", "guest": null, "share": 0.4, "nitrogen": 0.1}, "what": "one periodic stack of amorphous Al₁O₁.₂₉N₀.₁₄ and monolayer MoSe₂, with two interfaces", "formula": "Al61Mo12H8N9O82Se24", "method": "A stack is periodic, with one perfect trigonal prismatic sheet of 12 formula units between the two faces of a film of the insulator. The film was melted and quenched alone by the learned potential PET-MAD, with every mass set to 25 u, and four hydrogens on each face, which extra anions balance (two H₂O in an oxide). Restraints kept it within 21 Å, the anions apart, and each hydrogen on an anion near its face. That potential, with D3's dispersion, laid the sheet on the film and set the stack's height. Then r²SCAN+rVV10 relaxed its atoms for up to about eight steps at Γ, and r²SCAN at one other k-point lined up the sheet and the film's middle by the potentials at their atoms. The insulator's edges are medians over 6 cells of the glass alone, which PET-MAD quenched and r²SCAN relaxed. They are from PBE0 with 1/ε∞ of exact exchange, in one snapshot of PET-MAD's zero-point and 300 K vibrations. The sheet is cut from the 2H crystal, as r²SCAN+rVV10 relaxes that. Its edges are the free sheet's in HSE06, each moved as spin–orbit coupling moves r²SCAN's. The code is our DFT code, but for the crystal, the spin–orbit shifts and the glass's ε∞, which are VASP's.", "check_against_measurements": {"summary": "This method failed its check, against 20 barriers for holes by photoemission on MoS₂ and WS₂ of one or more layers. A change of insulator was 1.31 eV off (root mean square), where 0.5 was allowed and predicting no change gives 1.28. The values were 1.0 eV off, and the worst, one each of TiO₂ and ZnO, 2.5 eV. Three changes of channel on silica were 0.95 eV off, against 0.57. Six conduction edges by internal photoemission were from 0.4 eV too low to 1.4 eV too high. These figures are from before hydrogen was tethered to the anions in the melt. The channel's gap, which the barrier for electrons subtracts, is unchecked, as are the density, the permittivity and the bonds.", "properties": {}}, "caveats": ["The barriers rest on the dipoles of the film's faces, which the potential and the assumed amount of hydrogen set, and the standard errors leave that out. The potential feels no long-range field, and nothing keeps a film unpolarised. So a stack's barriers are for the film's middle, between faces whose own can differ by 2 eV. An insulator that is grown on a sheet may meet it quite differently, and its screening of the sheet's gap isn't included.", "A stack has a gap if r²SCAN gives it over 0.3 eV at its one k-point. The others are averaged in, and the mean is unsound if they are the majority.", "By our own rule, a cell is partly crystallised if its cations' strongest Bragg peak is over half a perfect crystal's. Glassy ones have 0.15 to 0.4 of it, and some lie between.", "The hybrid's gaps of these glasses can miss those of real films by about 2 eV either way. Silica's is 9.9 eV against a measured 8.9 (Afanas'ev and Stesmans, 2000).", "The quick quench leaves defects in some films, such as molecules of water, or silicon with under four anions."], "this_stack": {"electron_barrier_ev": 2.027, "hole_barrier_ev": 2.654, "r2scan_gap_at_one_k_point_ev": 1.693}, "mean_of_all_stacks": {"electron_barrier_ev": 1.577, "hole_barrier_ev": 3.103, "percent_with_a_gap": 100.0}, "partly_crystallised": false, "strongest_bragg_peak_of_the_cations": 0.196, "closest_pair_across_without_hydrogen": {"atoms": "Se–O", "angstrom": 2.86}, "hydrogens_on_no_anion": 0, "oxygens_with_two_or_more_hydrogens": 0, "quench_ps": 14.7, "structure_from_learned_potential": {"lattice_angstrom": [[11.46, 0.0, 0.0], [-5.73, 9.924, 0.0], [0.0, 0.0, 24.884]], "sites_fractional": [["Mo", 0.1657, 0.6564, 0.061], ["Se", 0.8319, 0.3239, 0.9938], ["Se", 0.8289, 0.3239, 0.1261], ["Mo", 0.3296, 0.9886, 0.0594], ["Se", 0.9993, 0.6564, 0.9948], ["Se", 0.9976, 0.6567, 0.1269], ["Mo", 0.1652, 0.1584, 0.0611], ["Se", 0.8315, 0.8243, 0.9942], ["Se", 0.832, 0.8244, 0.1274], ["Mo", 0.3315, 0.4907, 0.0619], ["Se", 0.9989, 0.1579, 0.9944], ["Se", 0.998, 0.1576, 0.1274], ["Mo", 0.4983, 0.8242, 0.0609], ["Se", 0.1657, 0.4897, 0.9947], ["Se", 0.1636, 0.4901, 0.1283], ["Mo", 0.4975, 0.324, 0.0604], ["Se", 0.1641, 0.9925, 0.9944], ["Se", 0.1651, 0.9904, 0.127], ["Mo", 0.6655, 0.6578, 0.061], ["Se", 0.3317, 0.3257, 0.995], ["Se", 0.3322, 0.3238, 0.1281], ["Mo", 0.8314, 0.991, 0.0608], ["Se", 0.4976, 0.656, 0.9952], ["Se", 0.4991, 0.6585, 0.1278], ["Mo", 0.6638, 0.1562, 0.0595], ["Se", 0.3313, 0.822, 0.9939], ["Se", 0.3313, 0.8245, 0.127], ["Mo", 0.8311, 0.4907, 0.06], ["Se", 0.4966, 0.1572, 0.9931], ["Se", 0.4949, 0.1535, 0.1245], ["Mo", 0.9981, 0.8242, 0.0606], ["Se", 0.6643, 0.4912, 0.9938], ["Se", 0.6651, 0.4896, 0.1265], ["Mo", 0.998, 0.3239, 0.0611], ["Se", 0.6649, 0.9894, 0.9936], ["Se", 0.6645, 0.992, 0.127], ["Al", 0.7238, 0.2496, 0.2576], ["Al", 0.1302, 0.8496, 0.2993], ["O", 0.7979, 0.7059, 0.5531], ["Al", 0.9454, 0.0503, 0.7875], ["O", 0.3318, 0.2604, 0.5304], ["O", 0.0285, 0.4584, 0.776], ["O", 0.7852, 0.4212, 0.2794], ["O", 0.4358, 0.1495, 0.7179], ["Al", 0.685, 0.7906, 0.8236], ["O", 0.0606, 0.7809, 0.5833], ["Al", 0.1457, 0.4771, 0.5972], ["Al", 0.5727, 0.2381, 0.5623], ["Al", 0.9789, 0.8229, 0.8285], ["O", 0.2314, 0.0519, 0.5918], ["Al", 0.0387, 0.4736, 0.7061], ["Al", 0.5679, 0.518, 0.3824], ["O", 0.914, 0.9208, 0.6173], ["O", 0.3449, 0.9318, 0.424], ["N", 0.3384, 0.9048, 0.6551], ["Al", 0.0714, 0.1066, 0.4816], ["O", 0.0985, 0.6806, 0.289], ["Al", 0.2374, 0.0592, 0.7689], ["O", 0.5739, 0.9481, 0.723], ["Al", 0.948, 0.5877, 0.4461], ["O", 0.1833, 0.055, 0.7007], ["O", 0.0783, 0.1603, 0.6337], ["O", 0.4728, 0.5442, 0.5087], ["Al", 0.9605, 0.2944, 0.805], ["O", 0.9742, 0.8162, 0.6859], ["O", 0.5785, 0.2501, 0.2308], ["O", 0.8897, 0.0259, 0.7184], ["Al", 0.394, 0.814, 0.5391], ["O", 0.0651, 0.2241, 0.8022], ["O", 0.0366, 0.4451, 0.3132], ["O", 0.0541, 0.9796, 0.7944], ["O", 0.6927, 0.8003, 0.4654], ["Al", 0.8855, 0.3617, 0.5155], ["O", 0.8585, 0.5247, 0.8481], ["O", 0.5927, 0.1185, 0.3033], ["Al", 0.981, 0.2669, 0.3003], ["Al", 0.4494, 0.5876, 0.574], ["Al", 0.0134, 0.5386, 0.8382], ["O", 0.3991, 0.2496, 0.2824], ["O", 0.2058, 0.2148, 0.8919], ["O", 0.0448, 0.1856, 0.4275], ["Al", 0.9569, 0.0656, 0.5782], ["O", 0.9859, 0.3669, 0.5748], ["O", 0.5416, 0.4027, 0.4403], ["N", 0.8611, 0.1785, 0.3601], ["O", 0.3549, 0.2887, 0.639], ["O", 0.8188, 0.1803, 0.7733], ["O", 0.2826, 0.4468, 0.5913], ["O", 0.8382, 0.1862, 0.4828], ["Al", 0.774, 0.5416, 0.5591], ["Al", 0.9064, 0.7644, 0.3745], ["O", 0.1224, 0.6947, 0.4676], ["O", 0.567, 0.7051, 0.7696], ["Al", 0.2379, 0.0016, 0.4085], ["Al", 0.3417, 0.4962, 0.6719], ["N", 0.1065, 0.2074, 0.3174], ["O", 0.9501, 0.7942, 0.2965], ["O", 0.1838, 0.0401, 0.4697], ["O", 0.8051, 0.9544, 0.8269], ["O", 0.3102, 0.9141, 0.535], ["O", 0.7953, 0.7175, 0.8192], ["O", 0.3798, 0.7364, 0.4735], ["O", 0.0364, 0.8431, 0.8927], ["O", 0.3581, 0.7539, 0.7889], ["O", 0.9567, 0.4184, 0.4449], ["Al", 0.9325, 0.5271, 0.3139], ["O", 0.6054, 0.3923, 0.6867], ["Al", 0.7239, 0.0942, 0.5329], ["Al", 0.3372, 0.6369, 0.8424], ["O", 0.4861, 0.1505, 0.6197], ["O", 0.505, 0.6456, 0.4063], ["Al", 0.3296, 0.1233, 0.6563], ["Al", 0.9734, 0.0949, 0.3657], ["Al", 0.5177, 0.704, 0.4785], ["O", 0.5828, 0.4562, 0.7908], ["O", 0.4729, 0.1593, 0.5005], ["O", 0.5616, 0.9767, 0.509], ["Al", 0.78, 0.4647, 0.6807], ["O", 0.8838, 0.9204, 0.3797], ["Al", 0.0036, 0.7089, 0.7236], ["O", 0.093, 0.2018, 0.5384], ["Al", 0.2359, 0.2955, 0.8304], ["O", 0.5952, 0.5331, 0.2539], ["Al", 0.5889, 0.3859, 0.2749], ["Al", 0.4389, 0.1175, 0.2717], ["Al", 0.4696, 0.5248, 0.7847], ["Al", 0.9322, 0.2586, 0.4254], ["O", 0.2611, 0.6471, 0.3747], ["N", 0.3305, 0.4812, 0.8303], ["O", 0.3355, 0.6014, 0.2906], ["Al", 0.5119, 0.0551, 0.6767], ["O", 0.0586, 0.7375, 0.7919], ["O", 0.8196, 0.0921, 0.5878], ["Al", 0.752, 0.0697, 0.7201], ["O", 0.3771, 0.6713, 0.6849], ["Al", 0.76, 0.5493, 0.8025], ["Al", 0.4972, 0.0419, 0.4612], ["O", 0.5934, 0.1561, 0.4086], ["N", 0.9031, 0.5344, 0.5199], ["O", 0.187, 0.6562, 0.8581], ["Al", 0.2314, 0.8975, 0.5985], ["O", 0.3227, 0.233, 0.7879], ["Al", 0.2858, 0.2591, 0.3293], ["Al", 0.2643, 0.7236, 0.6563], ["Al", 0.2695, 0.7509, 0.4306], ["O", 0.8437, 0.5624, 0.7389], ["Al", 0.8361, 0.8014, 0.4942], ["O", 0.6998, 0.1415, 0.6674], ["Al", 0.6986, 0.8204, 0.3923], ["Al", 0.3716, 0.5787, 0.3617], ["O", 0.922, 0.5985, 0.3744], ["Al", 0.5267, 0.4149, 0.6297], ["N", 0.7312, 0.2518, 0.5582], ["Al", 0.4768, 0.7793, 0.7383], ["O", 0.5984, 0.3945, 0.3473], ["Al", 0.2365, 0.8002, 0.8112], ["N", 0.5952, 0.4104, 0.5625], ["O", 0.6238, 0.9175, 0.3756], ["Al", 0.0138, 0.0063, 0.6758], ["O", 0.9024, 0.7316, 0.4477], ["Al", 0.1848, 0.6009, 0.3097], ["Al", 0.6711, 0.0834, 0.3594], ["O", 0.8231, 0.581, 0.6285], ["O", 0.1111, 0.8806, 0.3684], ["O", 0.5322, 0.7433, 0.8674], ["O", 0.1565, 0.45, 0.6699], ["Al", 0.2227, 0.2537, 0.5884], ["O", 0.2916, 0.9649, 0.8036], ["Al", 0.4708, 0.3178, 0.7416], ["Al", 0.3018, 0.0875, 0.5246], ["O", 0.7161, 0.6768, 0.3676], ["O", 0.9789, 0.3759, 0.8687], ["O", 0.3838, 0.4327, 0.3546], ["O", 0.3434, 0.1667, 0.3815], ["O", 0.5028, 0.7513, 0.5563], ["Al", 0.0784, 0.6668, 0.5398], ["O", 0.5083, 0.5592, 0.6338], ["Al", 0.8273, 0.2487, 0.6177], ["O", 0.1072, 0.6502, 0.695], ["N", 0.2173, 0.6607, 0.5823], ["Al", 0.9097, 0.7659, 0.6156], ["O", 0.932, 0.9706, 0.5122], ["O", 0.4023, 0.4376, 0.7242], ["N", 0.8659, 0.2278, 0.2431], ["O", 0.2883, 0.9656, 0.2756], ["Al", 0.5238, 0.267, 0.3966], ["Al", 0.4826, 0.3957, 0.5062], ["O", 0.8831, 0.3891, 0.6706], ["H", 0.3586, 0.5603, 0.2618], ["H", 0.8512, 0.1491, 0.2198], ["H", 0.5962, 0.5502, 0.216], ["H", 0.8821, 0.757, 0.2691], ["H", 0.922, 0.3407, 0.9], ["H", 0.9978, 0.7678, 0.9169], ["H", 0.5425, 0.745, 0.9061], ["H", 0.1792, 0.1211, 0.893]]}, "structure_after_r2scan": {"lattice_angstrom": [[11.46, 0.0, 0.0], [-5.73, 9.924, 0.0], [0.0, 0.0, 24.884]], "sites_fractional": [["Mo", 0.1513, 0.6393, 0.0623], ["Se", 0.8177, 0.3065, 0.9947], ["Se", 0.8153, 0.3072, 0.1276], ["Mo", 0.3157, 0.9715, 0.061], ["Se", 0.9855, 0.6399, 0.9956], ["Se", 0.9836, 0.64, 0.1285], ["Mo", 0.1521, 0.1418, 0.0628], ["Se", 0.8169, 0.807, 0.9953], ["Se", 0.8186, 0.8073, 0.129], ["Mo", 0.3173, 0.4728, 0.0638], ["Se", 0.9853, 0.1405, 0.9955], ["Se", 0.9844, 0.1406, 0.1293], ["Mo", 0.484, 0.8069, 0.0625], ["Se", 0.1521, 0.4724, 0.9959], ["Se", 0.1491, 0.4725, 0.13], ["Mo", 0.4838, 0.3064, 0.0623], ["Se", 0.1513, 0.9767, 0.9955], ["Se", 0.1511, 0.9731, 0.1289], ["Mo", 0.6513, 0.6403, 0.0624], ["Se", 0.3186, 0.3089, 0.9965], ["Se", 0.3188, 0.3065, 0.1305], ["Mo", 0.8179, 0.9739, 0.0623], ["Se", 0.4828, 0.6384, 0.9965], ["Se", 0.4849, 0.6411, 0.1298], ["Mo", 0.6495, 0.1393, 0.061], ["Se", 0.3173, 0.8048, 0.9948], ["Se", 0.3169, 0.8067, 0.1289], ["Mo", 0.8171, 0.4736, 0.0611], ["Se", 0.4824, 0.1399, 0.9943], ["Se", 0.4806, 0.1356, 0.127], ["Mo", 0.9847, 0.8078, 0.0617], ["Se", 0.6496, 0.4736, 0.9949], ["Se", 0.6518, 0.4725, 0.1282], ["Mo", 0.9836, 0.3063, 0.0624], ["Se", 0.6508, 0.9721, 0.995], ["Se", 0.6509, 0.9748, 0.1288], ["Al", 0.7271, 0.2534, 0.2577], ["Al", 0.1341, 0.8543, 0.2991], ["O", 0.801, 0.7098, 0.5529], ["Al", 0.9489, 0.054, 0.7876], ["O", 0.3348, 0.2643, 0.5302], ["O", 0.033, 0.4629, 0.776], ["O", 0.7892, 0.4259, 0.2784], ["O", 0.4387, 0.1526, 0.7178], ["Al", 0.6879, 0.7949, 0.8229], ["O", 0.0635, 0.7842, 0.5833], ["Al", 0.1491, 0.4801, 0.5969], ["Al", 0.5756, 0.2414, 0.5619], ["Al", 0.9808, 0.8255, 0.8279], ["O", 0.2355, 0.0554, 0.5916], ["Al", 0.0421, 0.4773, 0.7058], ["Al", 0.5721, 0.5219, 0.3816], ["O", 0.9173, 0.9244, 0.6171], ["O", 0.3479, 0.9355, 0.4238], ["N", 0.3426, 0.9082, 0.6546], ["Al", 0.074, 0.1105, 0.4812], ["O", 0.1028, 0.6857, 0.2887], ["Al", 0.2401, 0.0622, 0.7692], ["O", 0.5782, 0.9507, 0.723], ["Al", 0.9511, 0.592, 0.4455], ["O", 0.1864, 0.0577, 0.7008], ["O", 0.0825, 0.1637, 0.6336], ["O", 0.4758, 0.5481, 0.5086], ["Al", 0.9635, 0.2988, 0.8049], ["O", 0.9766, 0.8192, 0.6859], ["O", 0.5822, 0.2529, 0.2301], ["O", 0.8937, 0.0302, 0.7185], ["Al", 0.3975, 0.8175, 0.539], ["O", 0.0674, 0.2275, 0.8027], ["O", 0.0408, 0.4498, 0.3115], ["O", 0.0572, 0.9832, 0.7949], ["O", 0.6961, 0.8035, 0.4649], ["Al", 0.8889, 0.3659, 0.5148], ["O", 0.8617, 0.5291, 0.8479], ["O", 0.5959, 0.1219, 0.3032], ["Al", 0.985, 0.271, 0.2997], ["Al", 0.4544, 0.5929, 0.5739], ["Al", 0.0166, 0.543, 0.8381], ["O", 0.4038, 0.2535, 0.2821], ["O", 0.2085, 0.2171, 0.8918], ["O", 0.0486, 0.1907, 0.4272], ["Al", 0.9604, 0.0693, 0.578], ["O", 0.9895, 0.371, 0.5745], ["O", 0.5449, 0.4064, 0.4397], ["N", 0.8647, 0.1822, 0.3594], ["O", 0.3582, 0.2923, 0.6386], ["O", 0.8222, 0.1856, 0.7727], ["O", 0.2867, 0.4508, 0.5911], ["O", 0.841, 0.19, 0.4821], ["Al", 0.7766, 0.5454, 0.5587], ["Al", 0.9099, 0.7682, 0.374], ["O", 0.1258, 0.698, 0.4672], ["O", 0.5692, 0.707, 0.7695], ["Al", 0.2411, 0.0055, 0.4082], ["Al", 0.3451, 0.499, 0.6716], ["N", 0.1096, 0.2111, 0.3165], ["O", 0.9544, 0.7993, 0.2962], ["O", 0.1867, 0.0438, 0.4694], ["O", 0.8083, 0.9586, 0.827], ["O", 0.3133, 0.9167, 0.5349], ["O", 0.7973, 0.7207, 0.8183], ["O", 0.3837, 0.7403, 0.4732], ["O", 0.0312, 0.8374, 0.8931], ["O", 0.3598, 0.7564, 0.7876], ["O", 0.9602, 0.4226, 0.4441], ["Al", 0.9368, 0.5319, 0.3129], ["O", 0.6083, 0.3957, 0.6866], ["Al", 0.7277, 0.0983, 0.5324], ["Al", 0.3407, 0.6413, 0.842], ["O", 0.4898, 0.155, 0.6196], ["O", 0.5076, 0.6481, 0.4061], ["Al", 0.3326, 0.1271, 0.6561], ["Al", 0.9777, 0.0996, 0.365], ["Al", 0.5209, 0.7071, 0.4777], ["O", 0.5855, 0.4574, 0.7906], ["O", 0.4752, 0.1625, 0.5003], ["O", 0.5651, 0.9811, 0.5087], ["Al", 0.7826, 0.468, 0.6804], ["O", 0.888, 0.925, 0.3796], ["Al", 0.0067, 0.7119, 0.7232], ["O", 0.0961, 0.2052, 0.5382], ["Al", 0.2387, 0.2992, 0.8304], ["O", 0.5957, 0.5366, 0.2548], ["Al", 0.5927, 0.3896, 0.2743], ["Al", 0.4433, 0.1216, 0.2715], ["Al", 0.473, 0.5269, 0.7844], ["Al", 0.9348, 0.2625, 0.4248], ["O", 0.264, 0.6495, 0.3745], ["N", 0.3346, 0.4854, 0.83], ["O", 0.3404, 0.6062, 0.2906], ["Al", 0.5152, 0.0584, 0.676], ["O", 0.0622, 0.7413, 0.7915], ["O", 0.8233, 0.0963, 0.5874], ["Al", 0.7551, 0.0734, 0.7199], ["O", 0.3807, 0.6742, 0.6844], ["Al", 0.7624, 0.5521, 0.8022], ["Al", 0.5003, 0.0461, 0.4609], ["O", 0.5967, 0.1603, 0.4084], ["N", 0.9058, 0.5382, 0.5192], ["O", 0.1907, 0.6603, 0.8578], ["Al", 0.2346, 0.9005, 0.5982], ["O", 0.3243, 0.2358, 0.7878], ["Al", 0.2892, 0.263, 0.3283], ["Al", 0.2679, 0.7267, 0.6559], ["Al", 0.273, 0.7544, 0.4304], ["O", 0.8471, 0.5653, 0.7387], ["Al", 0.8395, 0.8049, 0.4938], ["O", 0.703, 0.1449, 0.667], ["Al", 0.7031, 0.8247, 0.3919], ["Al", 0.3749, 0.5818, 0.3612], ["O", 0.9255, 0.6026, 0.3736], ["Al", 0.5301, 0.4186, 0.6296], ["N", 0.7347, 0.256, 0.5577], ["Al", 0.48, 0.7818, 0.7377], ["O", 0.6024, 0.3981, 0.3467], ["Al", 0.2395, 0.8033, 0.8105], ["N", 0.5977, 0.4138, 0.5622], ["O", 0.6279, 0.9209, 0.3747], ["Al", 0.0173, 0.0095, 0.6755], ["O", 0.9059, 0.736, 0.4472], ["Al", 0.1892, 0.6057, 0.309], ["Al", 0.6747, 0.0868, 0.3592], ["O", 0.8261, 0.5843, 0.6283], ["O", 0.1145, 0.8841, 0.3683], ["O", 0.5348, 0.7526, 0.8662], ["O", 0.1599, 0.453, 0.6699], ["Al", 0.2261, 0.2581, 0.5882], ["O", 0.294, 0.9684, 0.8046], ["Al", 0.4731, 0.3198, 0.7415], ["Al", 0.3044, 0.0914, 0.5243], ["O", 0.72, 0.6811, 0.3671], ["O", 0.9798, 0.3793, 0.8686], ["O", 0.3877, 0.4363, 0.3538], ["O", 0.3465, 0.1703, 0.3812], ["O", 0.5071, 0.7562, 0.5564], ["Al", 0.0815, 0.6702, 0.5393], ["O", 0.5115, 0.5624, 0.6338], ["Al", 0.8304, 0.2526, 0.6172], ["O", 0.1104, 0.6535, 0.6946], ["N", 0.2208, 0.6639, 0.5818], ["Al", 0.9127, 0.7696, 0.6153], ["O", 0.9351, 0.9742, 0.5118], ["O", 0.4046, 0.4402, 0.7242], ["N", 0.8672, 0.2278, 0.2428], ["O", 0.2917, 0.9704, 0.275], ["Al", 0.527, 0.2708, 0.396], ["Al", 0.485, 0.3993, 0.5056], ["O", 0.8866, 0.3932, 0.6703], ["H", 0.3675, 0.5702, 0.2611], ["H", 0.8462, 0.1414, 0.2235], ["H", 0.6136, 0.5673, 0.2184], ["H", 0.8867, 0.7696, 0.2687], ["H", 0.9186, 0.3435, 0.8987], ["H", 0.9823, 0.7572, 0.9144], ["H", 0.5532, 0.7908, 0.902], ["H", 0.173, 0.1214, 0.8918]]}, "definitions": "The barrier for holes is the channel's valence edge less the insulator's, and that for electrons is the insulator's conduction edge less the channel's. By our own rule, the glass's valence edge passes over one filled level for every 20 anions, which in oxides usually puts it 0.2 to 0.7 eV under the highest, and with nitrogen can put it further. Its conduction edge passes over up to as many empty levels that are spread over fewer than ten atoms.", "run_times": ["r²SCAN and HSE06 on the channel in our DFT code, 2 runs (3 to 12 atoms): 10 to 58 s each on 16 vCPUs (AMD EPYC).", "melt, quench and vibrations of the glass with PET-MAD, 6 runs (124 atoms): 1,336 to 3,092 s each on 4 vCPUs (AMD EPYC, Intel Xeon).", "r²SCAN relaxation of the glass in our DFT code, 6 runs (124 atoms): 96 to 401 s each on 16 vCPUs (AMD EPYC, Intel Xeon).", "levels of the glass in our DFT code, once with HSE06 and twice with dielectric-dependent PBE0, 6 runs (124 atoms): 102 to 258 s each on 16 vCPUs (AMD EPYC, Intel Xeon).", "melt and quench of the film with PET-MAD, 16 runs (160 atoms): 1,714 to 3,637 s each on 4 vCPUs (AMD EPYC).", "relaxation of the sheet on the film with PET-MAD and D3, 16 runs (196 atoms): 605 to 812 s each on 4 vCPUs (AMD EPYC).", "r²SCAN+rVV10 relaxation of the stack in our DFT code, 16 runs (196 atoms): 85 to 133 s each on 16 vCPUs (AMD EPYC, Intel Xeon)."]}